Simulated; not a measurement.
{"formula": "LiScGeS3", "space_group": "P2_1/m", "property": "orbital make-up of the electronic states", "method": {"name": "r²SCAN+rVV10, with Löwdin's projections of the states", "program": "our DFT code", "known_error": "In our tests on 61 crystals, our DFT code and VASP agreed within 0.05 eV on a centre and 1 point on a share nine times in ten, but another choice of orbitals often changes a share by 10 to 60% of itself, and typically moves a centre by 0.1 eV, or by 0.3 for an early metal's d and 0.7 for a metal's p."}, "notes": ["Our DFT code projects the states on free atoms' orbitals, made orthogonal by Löwdin's method, and our own script averages over energy, so counts and shares are approximate.", "A shell's centre is the mean energy of the middle 80% of its filled states, over all its element's atoms, and its marks are the means around their 10% and 90% points. Its count includes its share of the bonds, so a formally empty shell has one too.", "Energies are from the valence-band top, and states are counted down to −17 eV. A shell may have gaps between its marks, so its centre is a mean and needn't be a level. Weight in a distant band can pull a mark far out, and the centre too.", "The shares of the highest filled and the lowest empty state are means over any states that are degenerate with them. Those within 0.3 eV can differ, since a flatter band nearby can outweigh that state.", "The rest of the states lies in shells that aren't named, such as most elements' outer s, or in no orbital, as between the atoms. Most metals' empty p shells aren't projected on, so their neighbours' counts and shares take in part of that weight.", "The d shell of Sc is wide enough to take in part of the neighbours' states, so its weight in the filled states can be too high.", "The remaining notes are on the crystal's structure and ground state.", "The gap in r²SCAN+rVV10 is typically 20 to 30% too narrow, by our tests."], "caution": "The crystal's structure or ground state is in some doubt; see the notes after the results.", "structure": {"cell": {"a": 6.168, "b": 3.635, "c": 10.685, "beta": 101.45}, "sites": [["Li", "2e", 0.0472, 0.25, 0.1538], ["Sc", "2e", 0.547, 0.25, 0.1496], ["Ge", "2e", 0.3631, 0.25, 0.5681], ["S", "2e", 0.2383, 0.25, 0.947], ["S", "2e", 0.6601, 0.25, 0.7517], ["S", "2e", 0.8373, 0.25, 0.3567]], "relaxed_in": "r²SCAN+rVV10", "starting_structure": "a calculated one from the Open Quantum Materials Database"}, "values": {"filled_shells": {"Sc 3d": {"electrons_per_atom": 1.7, "centre_eV": null, "lower_mark_eV": null, "upper_mark_eV": -1.8}, "Ge 4s": {"electrons_per_atom": 1.7, "centre_eV": -7.03, "lower_mark_eV": -12.7, "upper_mark_eV": -0.9}, "Ge 4p": {"electrons_per_atom": 2.0, "centre_eV": null, "lower_mark_eV": null, "upper_mark_eV": -1.4}, "S 3p": {"electrons_per_atom": 4.8, "centre_eV": -3.01, "lower_mark_eV": -5.0, "upper_mark_eV": -1.5}}, "shares_within_0.3_eV_of_the_valence_band_top_percent": {"S 3p": 52, "Ge 4s": 28, "Ge 4p": 10, "Sc 3d": 6, "the rest": 4}, "shares_within_0.3_eV_of_the_conduction_band_bottom_percent": {"Sc 3d": 80, "S 3p": 10, "Ge 4p": 2, "the rest": 8}, "shares_of_the_highest_filled_state_percent": {"S 3p": 57, "Ge 4s": 26, "Ge 4p": 10, "Sc 3d": 4, "the rest": 4}, "shares_of_the_lowest_empty_state_percent": {"Sc 3d": 82, "S 3p": 7, "Ge 4p": 2, "the rest": 8}}, "ground_state": {"method": "r²SCAN+rVV10", "program": "our DFT code", "energy_above_hull_meV_per_atom": 37, "magnetic_order": "none"}, "notes_on_the_results": {"notes": ["Part of Sc 3d lies far down, among the s bands, which pull its lower mark down to −10.3 eV, and can pull its centre too, which comes out at −3.49 eV, so neither is given as a value.", "Part of Ge 4p lies far down, among the s bands, which pull its lower mark down to −13.0 eV, and can pull its centre too, which comes out at −4.70 eV, so neither is given as a value.", "The remaining notes are on the crystal's structure and ground state.", "The crystal's relaxation moved far from the starting structure."]}, "run_times": {"this_property": ["Our DFT code, r²SCAN+rVV10 single point with density of states (12 atoms, 84 k-points, 810-point k-mesh for the density of states): 42 s on 16 vCPUs (Intel Xeon)."]}}